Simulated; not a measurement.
{"formula": "KSr2PuO6", "space_group": "P2_1/c", "property": "refractive index and optical absorption", "method": {"name": "r²SCAN by independent particles, moved to HSE06's gap, without excitons, local fields, phonons or spin–orbit coupling", "program": "dft", "known_error": "We have no test on magnets, and in our tests on 54 other crystals with direct gaps over 1.2 eV, it missed the refractive index measured below the gap by 3% on average."}, "notes": ["In a magnet one shift for all transitions is crude, and those within an ion's own shell, which colour many such crystals, are missing. With Pu, spin–orbit coupling could lower the edge by anything from almost nothing to about 1.2 eV, and no value from this spectrum is corrected for that. If p, d or f levels of Pu form a band edge, spin–orbit coupling mixes them, which can brighten a weak or forbidden transition, though not one that parity forbids. r²SCAN misplaces the f levels of Pu, so the transitions from or to them are unreliable.", "Spin–orbit coupling, which is left out, splits a partly filled f shell, and may change the gap and this spectrum markedly.", "The onsets share the error of HSE06's gap. We have no test on such magnets, and in our tests on four magnetic dioxides of actinides HSE06 missed the measured gap by 0.3 eV on average.", "The remaining notes are on the crystal's structure and ground state.", "A partly filled 5f shell has several states in r²SCAN, and a calculation can end in one that is up to 0.1 eV per atom above the lowest, with another gap and another ranking of the magnetic orders.", "r²SCAN puts the filled 5f levels of plutonium too high and the empty ones too low, so the real gap may be much wider than r²SCAN's, as it was by 1.5 to 2 eV in our tests of three dioxides.", "With spin–orbit coupling a gap in r²SCAN is usually too narrow, so it needn't be nearer the real one than the gap without.", "r²SCAN can choose the wrong magnetic order, or give one to a crystal that really has none."], "caution": "The crystal's structure or ground state is in some doubt; see the notes after the results.", "structure": {"cell": {"a": 5.971, "b": 6.349, "c": 10.327, "beta": 123.47}, "sites": [["K", "2a", 0, 0, 0], ["Sr", "4e", 0.2163, 0.0499, 0.7338], ["Pu", "2d", 0.5, 0, 0.5], ["O", "4e", 0.1872, 0.1621, 0.4638], ["O", "4e", 0.2466, 0.7483, 0.899], ["O", "4e", 0.4238, 0.092, 0.2942]], "relaxed_in": "r²SCAN", "starting_structure": "a calculated one from the Alexandria database"}, "values": {"refractive_index_at_long_wavelengths": 2.0, "electronic_permittivity": 3.98, "refractive_index_at_589_nm": 2.08, "refractive_index_at_589_nm_by_polarisation": {"at 5° from c": 2.06, "along b": 2.07, "nearly perpendicular to the bc plane": 2.09}, "birefringence_at_long_wavelengths": 0.032, "birefringence_at_589_nm": 0.035, "abbe_number": 15, "onset_of_direct_absorption_at_1_per_μm_eV": 3.54, "onset_above_band_gap_eV": 0.13, "onset_of_direct_absorption_at_10_per_μm_eV": 3.64, "direct_absorption_at_589_nm_per_μm": 0, "efficiency_of_an_ideal_solar_cell_0.5_μm_thick_by_direct_absorption_percent": 1.1}, "ground_state": {"method": "r²SCAN", "program": "dft", "energy_above_hull_meV_per_atom": 0, "magnetic_order": "ferromagnetic", "kind_of_order_is_decided_in_this_method": false}, "notes_on_the_results": {"notes": ["Every transition is moved up by 1.16 eV, which makes the least direct gap 3.46 eV, as in HSE06. The band gap in HSE06 is 3.41 eV, and without a phonon or the flip of a spin nothing is absorbed between the two.", "The transition across r²SCAN's least direct gap, at Γ, is forbidden or nearly so: its Kane energy 2|p|²/m is under 0.01 eV. The first transition at that point whose mean Kane energy is 1 eV or more lies 2.85 eV higher.", "The polarisations' onsets lie close together: their spread, from where one reaches 1 per μm to where all do, is 0.03 eV.", "Up to 10 eV, the mean ε₂, smoothed by 0.1 eV, has peaks of 3.5 at 4.1 eV, 1.2 at 5.4 eV, 5.3 at 6.3 eV and 5.5 at 7.0 eV.", "The remaining notes are on the crystal's structure and ground state.", "The ground state's moments on plutonium are the spins alone, without the orbital moments that spin–orbit coupling brings. The real moments on plutonium, and their order, may be quite different, or they may vanish.", "The magnetic order is undecided, since the lowest states are too close to rank with confidence.", "The gap depends on the order: in r²SCAN and on the same k-points, another state, with opposed spins and no net moment, has a gap that is 0.07 eV wider."]}, "run_times": {"this_property": ["HSE06 single point with band energies, 2 runs (20 atoms, 24 k-points, bands at 5 k-points, spin-polarised): 5.2 to 18 min each on 16 vCPUs (Intel Xeon).", "PBEsol+U single point, 2 runs (20 atoms, 8 k-points, spin-polarised): 19 to 28 s each on 4 vCPUs (Intel Xeon).", "PBEsol+U search for the lowest filling of the orbitals (20 atoms, 8 k-points, spin-polarised, light settings): 2.2 min on 4 vCPUs (Intel Xeon).", "r²SCAN single point with independent-particle optics, 2 runs (20 atoms, 160 k-points, spin-polarised): 93 s (1 k-point for the optics, 74 empty bands) and 15 min (111 empty bands, k·p interpolation between the k-points) on 16 vCPUs (Intel Xeon).", "Together these used 11 vCPU-hours."]}}